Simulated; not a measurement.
{"formula": "Ni2FeAl", "space_group": "Fm-3m", "property": "plasma frequency and Fermi velocity", "method": {"name": "r²SCAN", "program": "The DFT code and BoltzTraP2 26.3.1", "known_error": "In our tests on 28 metals, its plasma frequencies missed the measured ones by 13% in the median and were mostly too high, most of all in the magnets Fe and FeSn, at 1.7 and 2.6 times the measured."}, "notes": ["BoltzTraP2 interpolated the bands from 145 irreducible k-points. The sums over the Fermi surface are at 300 K, without spin–orbit coupling. The plasma frequency is Drude's, unscreened. All electrons are taken to have one mean free path λ, which isn't calculated. Correlations that make electrons heavier are left out.", "These are the figures of the magnetic order that is given, and can change much with that order.", "The remaining notes are on the crystal's structure and ground state.", "r²SCAN puts the magnetic metals Cr, Fe and Co too low in energy beside many of their compounds, so one that has been made can seem unstable, most of all where that element is among its competing phases.", "r²SCAN can give a metal moments that are too large, or that the real one lacks, and can choose the wrong order."], "structure": {"cell": {"a": 5.704}, "sites": [["Ni", "8c", 0.25, 0.25, 0.25], ["Fe", "4a", 0, 0, 0], ["Al", "4b", 0.5, 0.5, 0.5]], "relaxed_in": "r²SCAN", "starting_structure": "a calculated one from the Open Quantum Materials Database"}, "values": {"plasma_frequency_eV": 6.55, "rms_fermi_velocity_1e5_m_per_s": 4.32, "resistivity_times_mean_free_path_1e-16_ohm_m2": 6.91, "spin_polarisation_of_current_percent": 67}, "ground_state": {"method": "r²SCAN", "program": "dft", "energy_above_hull_meV_per_atom": 48, "magnetic_order": "ferromagnetic"}, "notes_on_the_results": {"notes": ["The mean plasma frequency is 6.00 eV for the majority spin and 2.65 eV for the minority spin, which add in squares. In these sums the two spins have 0.18 and 0.84 states per eV and atom, with root-mean-square velocities of 9.51 and 1.92 × 10⁵ m/s. With one relaxation time, the current's spin polarisation is 67%, in favour of the majority spin."]}, "run_times": {"this_property": ["r²SCAN single point with band energies, 2 runs (4 atoms, 6,912 k-points, spin-polarised): 14 s (bands at 72 k-points) and 32 s (bands at 145 k-points) on 4 vCPUs (Intel Xeon).", "r²SCAN single point with band energies (4 atoms, 6,912 k-points, bands at 320 k-points, spin-polarised): 12 s on 16 vCPUs (Intel Xeon).", "BoltzTraP2, band interpolation and Boltzmann transport, 2 runs (4 atoms, 7 bands): 17 s (145 irreducible k-points) and 18 s (72 irreducible k-points) on 4 vCPUs (Intel Xeon).", "Together these used 8.6 vCPU-minutes."]}}